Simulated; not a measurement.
{"formula": "SiO2", "space_group": "C2/m", "property": "electric field gradients and quadrupole couplings", "method": {"name": "r²SCAN", "program": "dft", "known_error": "In our tests on 74 crystals, 83 quadrupole couplings of various elements lay typically 10% from the measured ones, and within 25% four times in five, though small ones can be far off."}, "notes": ["The gradients are for atoms at rest. Vzz is the tensor's principal value of largest size. A coupling is the size of eQVzz/h, for the isotope's tabulated quadrupole moment Q (Stone, IAEA, INDC(NDS)-0833, 2021). A site's number counts its element's sites in the structure's order.", "The remaining notes are on the crystal's structure and ground state.", "The gap in r²SCAN is typically 20 to 30% too narrow, by our tests."], "caution": "Some of these results are doubtful; see the notes after them.", "values": {"sites": {"Si1": {"Vzz_1e21_V_per_m2": 0.85, "asymmetry": 0.49}, "Si2": {"Vzz_1e21_V_per_m2": 0.59, "asymmetry": 0.14}, "Si3": {"Vzz_1e21_V_per_m2": -0.6, "asymmetry": 0.99}, "Si4": {"Vzz_1e21_V_per_m2": -0.61, "asymmetry": 0.38}, "Si5": {"Vzz_1e21_V_per_m2": 0.53, "asymmetry": 0.35}, "Si6": {"Vzz_1e21_V_per_m2": 1.06, "asymmetry": 0.72}, "Si7": {"Vzz_1e21_V_per_m2": 1.13, "asymmetry": 0.47}, "O1": {"Vzz_1e21_V_per_m2": 10.1, "asymmetry": 0.03, "Vzz_axis": "towards a neighbouring Si", "isotope": "17O", "quadrupole_coupling_size_MHz": 6.27, "highest_NQR_line_MHz": 1.88}, "O2": {"Vzz_1e21_V_per_m2": 10.1, "asymmetry": 0.01, "Vzz_axis": "towards a neighbouring Si", "isotope": "17O", "quadrupole_coupling_size_MHz": 6.24, "highest_NQR_line_MHz": 1.87}, "O3": {"Vzz_1e21_V_per_m2": 9.03, "asymmetry": 0.16, "Vzz_axis": "along c", "isotope": "17O", "quadrupole_coupling_size_MHz": 5.59, "highest_NQR_line_MHz": 1.67}, "O4": {"Vzz_1e21_V_per_m2": 10.1, "asymmetry": 0.01, "Vzz_axis": "along c (towards a neighbouring Si)", "isotope": "17O", "quadrupole_coupling_size_MHz": 6.25, "highest_NQR_line_MHz": 1.88}, "O5": {"Vzz_1e21_V_per_m2": 9.51, "asymmetry": 0.07, "Vzz_axis": "towards a neighbouring Si", "isotope": "17O", "quadrupole_coupling_size_MHz": 5.89, "highest_NQR_line_MHz": 1.76}, "O6": {"Vzz_1e21_V_per_m2": 10.0, "asymmetry": 0.04, "Vzz_axis": "towards a neighbouring Si", "isotope": "17O", "quadrupole_coupling_size_MHz": 6.19, "highest_NQR_line_MHz": 1.86}, "O7": {"Vzz_1e21_V_per_m2": 8.84, "asymmetry": 0.26, "Vzz_axis": "at 22° to its shortest bond (to Si)", "isotope": "17O", "quadrupole_coupling_size_MHz": 5.47, "highest_NQR_line_MHz": 1.62}, "O8": {"Vzz_1e21_V_per_m2": 9.15, "asymmetry": 0.22, "Vzz_axis": "at 19° to its shortest bond (to Si)", "isotope": "17O", "quadrupole_coupling_size_MHz": 5.67, "highest_NQR_line_MHz": 1.68}, "O9": {"Vzz_1e21_V_per_m2": 9.55, "asymmetry": 0.1, "Vzz_axis": "at 14° to its shortest bond (to Si)", "isotope": "17O", "quadrupole_coupling_size_MHz": 5.91, "highest_NQR_line_MHz": 1.77}, "O10": {"Vzz_1e21_V_per_m2": 9.79, "asymmetry": 0.07, "Vzz_axis": "towards a neighbouring Si", "isotope": "17O", "quadrupole_coupling_size_MHz": 6.06, "highest_NQR_line_MHz": 1.82}, "O11": {"Vzz_1e21_V_per_m2": 9.68, "asymmetry": 0.1, "Vzz_axis": "towards a neighbouring Si", "isotope": "17O", "quadrupole_coupling_size_MHz": 5.99, "highest_NQR_line_MHz": 1.8}}}, "structure": {"cell": {"a": 25.584, "b": 5.234, "c": 12.194, "beta": 108.96}, "sites": [["Si", "4i", 0.0638, 0, 0.4121], ["Si", "4i", 0.0684, 0, 0.6682], ["Si", "4i", 0.2827, 0, 0.7199], ["Si", "4i", 0.2826, 0, 0.9821], ["Si", "4i", 0.2877, 0, 0.3604], ["Si", "4i", 0.3698, 0, 0.2143], ["Si", "4i", 0.376, 0, 0.6169], ["O", "4e", 0.25, 0.25, 0], ["O", "4i", 0.0024, 0, 0.6327], ["O", "4i", 0.0866, 0, 0.5526], ["O", "4i", 0.2872, 0, 0.8541], ["O", "4i", 0.3187, 0, 0.2646], ["O", "4i", 0.3322, 0, 0.488], ["O", "4i", 0.3444, 0, 0.0747], ["O", "4i", 0.3442, 0, 0.7113], ["O", "8j", 0.0855, 0.2504, 0.3641], ["O", "8j", 0.0926, 0.2503, 0.7436], ["O", "8j", 0.2497, 0.2503, 0.3446]], "relaxed_in": "r²SCAN", "starting_structure": "a calculated one from the Materials Project"}, "ground_state": {"method": "r²SCAN", "program": "dft", "energy_above_hull_meV_per_atom": 19, "magnetic_order": "none"}, "notes_on_the_results": {"notes": ["By Löwdin's projections, O1's p orbital along the axis of Vzz holds 1.60 electrons, and the two across it 1.83 each on average; O2's p orbital along the axis of Vzz holds 1.60 electrons, and the two across it 1.83 each on average; O4's p orbital along the axis of Vzz holds 1.59 electrons, and the two across it 1.83 each on average. These counts move charge from anions to cations, so they compare only between sites with like neighbours, and to about 0.03 electron. In our tests such counts followed large changes of a gradient, but not always those of about 10%.", "Where the asymmetry is near 1, Vzz's sign and axis say little.", "The remaining notes are on the crystal's structure and ground state.", "The crystal lies 19 meV per atom above another structure of this formula, a measured one (COD 9005017) in space group P3_221."]}, "run_times": {"this_property": ["r²SCAN single point with electric field gradients (42 atoms, 60 k-points): 14 s on 16 vCPUs (AMD EPYC).", "r²SCAN single point (42 atoms, 60 k-points): 29 s on 16 vCPUs (AMD EPYC).", "Together these used 11 vCPU-minutes."]}}